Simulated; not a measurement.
{"formula": "Cd4OS3", "space_group": "Pmn2_1", "property": "piezoelectric response", "method": {"name": "r²SCAN, from the Berry phases and stresses of strained cells, the Born charges and the vibrations at Γ, at 0 K", "program": "dft", "known_error": "In our tests of r²SCAN on three crystals like wurtzite, d₃₃ was 2 to 20% from the measured one, and a soft crystal's coefficients, or those whose electrons' and atoms' parts largely cancel, can be much further off."}, "notes": ["The coefficients are the independent ones of one domain, in Voigt's notation, with x along a and y in the plane of a and b. e is for a held strain, and d for a free crystal.", "The remaining notes are on the crystal's structure and ground state.", "The gap of an oxide of Zn, Cd, In or tetravalent Sn in r²SCAN is often half the real one."], "structure": {"cell": {"a": 8.03, "b": 6.96, "c": 6.507}, "sites": [["Cd", "2a", 0, 0.1262, 0], ["Cd", "2a", 0, 0.8214, 0.4485], ["Cd", "4b", 0.2285, 0.6793, 0.0023], ["O", "2a", 0, 0.8263, 0.1096], ["S", "2a", 0, 0.1543, 0.6091], ["S", "4b", 0.2465, 0.3294, 0.1117]], "relaxed_in": "r²SCAN", "starting_structure": "a calculated one from the Alexandria database"}, "values": {"largest_longitudinal_e_C_per_m2": 0.65, "largest_longitudinal_d_pC_per_N": 14.1, "largest_shear_d_pC_per_N": 20.6, "size_of_hydrostatic_d_pC_per_N": 0.0, "largest_longitudinal_g_mV_m_per_N": 135, "largest_thickness_coupling_k2_percent": 4.4, "largest_shear_thickness_coupling_k2_percent": 9.1, "largest_clamped_film_e31f_C_per_m2": 0.68, "largest_harvesting_figure_GPa": 4.8, "e_C_per_m2": {"e15": 0.27, "e24": 0.27, "e31": 0.3, "e32": 0.32, "e33": -0.65}, "d_pC_per_N": {"d15": 17.5, "d24": 17.9, "d31": 6.8, "d32": 7.4, "d33": -14.1}, "elastic_constants_GPa": {"C11": 92.7, "C12": 60.9, "C13": 54.6, "C22": 93.4, "C23": 54.8, "C33": 101, "C44": 15.0, "C55": 15.3, "C66": 15.1}}, "ground_state": {"method": "r²SCAN", "program": "dft", "energy_above_hull_meV_per_atom": 37, "magnetic_order": "none"}, "notes_on_the_results": {"notes": ["The longitudinal e is largest in size along c, at −0.65 C/m². Of that, +0.64 comes from the electrons with the atoms held, and −1.29 from the atoms' shifts, to which the vibration at 226 cm⁻¹ (80% S and 19% Cd, by kinetic energy) gives −1.14.", "A plate's most nearly longitudinal thickness vibration has a coupling k² of up to 4.4%, with the plate's normal along c. Along it, the static permittivity with the cell held is 10.3, and the stiffness against stretching is 101 GPa. A shear thickness vibration's k² is up to 9.1%, with the normal along (x, y, z) = (0.00, 0.53, 0.85). Its motion is along (x, y, z) = (0.00, 0.88, −0.47), with an e of 0.42 C/m² in size and a stiffness at zero field of 19.7 GPa. The static permittivity along that normal is 10.1.", "In a film that its substrate holds in the plane, the transverse coefficient e₃₁,f, which is the charge on its faces for a stretch in the plane, is up to 0.68 C/m² in size, with the film's normal along c. With that normal, e₃₁,f is +0.68 C/m² for a stretch along (x, y, z) = (0.00, 1.00, 0.00), against +0.66 for one across that. Of the +0.68, −0.67 comes from the electrons with the atoms held, and +1.35 from the atoms' shifts, to which the vibration at 226 cm⁻¹ (80% S and 19% Cd, by kinetic energy) gives +1.16. The harvesting figure e₃₁,f²/ε is up to 4.8 GPa, with the normal along c, where the film's relative permittivity is 10.7.", "In size, the largest longitudinal d is 14.1 pC/N, along c. The largest voltage coefficient g of a plate with electrodes on its faces, which is d over the free crystal's permittivity, both along its normal, is 135 mV m/N, along c. The largest shear coefficient of any cut is 20.6 pC/N in size, with the field along (x, y, z) = (0.00, 0.51, 0.86), and the shear in a plane that contains the field. The hydrostatic coefficient, which is the polarisation that an equal pressure on all sides gives, is 0.0 pC/N in size. For a field along the polar axis, in whichever sense gives the larger result, the least of the three principal strain coefficients is −7.4 pC/N."]}, "run_times": {"this_property": ["r²SCAN DFPT Γ-point phonons, permittivity and Born charges with their ground state (16 atoms, 72 k-points, 336-point k-mesh for the density and further k-points of its own for the field's response): 6.7 min on 16 vCPUs (AMD EPYC).", "r²SCAN single point with Berry-phase polarisation (16 atoms, 100 k-points): 89 s on 4 vCPUs (AMD EPYC).", "r²SCAN single point with Berry-phase polarisation, 6 runs (16 atoms, 100 k-points): 39 to 71 s each on 16 vCPUs (AMD EPYC), summing to 5.3 min.", "Together these used 3.3 vCPU-hours."]}}